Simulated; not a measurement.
{"formula": "C8H8Br4", "space_group": "P2_1/c", "property": "band gap under pressure", "method": {"name": "r²SCAN+rVV10, from cells of slightly less and more volume with the shape and atoms relaxed, at 0 K", "program": "dft", "known_error": "In our tests of r²SCAN on nine mostly stiff crystals without moments, the gap's dE/d ln V was on average 1.0 eV from the measured one and its dE/dP 7 meV per GPa, though a soft crystal's error per GPa can be many times that."}, "notes": ["Its molecules, chains or layers are only weakly bound to one another, so the modulus, and any slope per GPa, is rough.", "The remaining notes are on the crystal's structure and ground state.", "In a crystal of molecules, the gap in r²SCAN+rVV10 was typically 35 to 45% narrower than by G₀W₀ in our tests."], "caution": "Some of these results are doubtful; see the notes after them.", "values": {"gap_slope_with_pressure_meV_per_GPa": -30.7, "gap_slope_with_log_volume_eV": 0.39, "least_direct_gap_slope_with_log_volume_eV": 0.23, "hydrostatic_bulk_modulus_GPa": 12.6}, "structure": {"cell": {"a": 6.513, "b": 12.261, "c": 8.141, "beta": 127.42}, "sites": [["C", "4e", 0.0653, 0.1077, 0.4648], ["C", "4e", 0.2103, 0.5752, 0.1397], ["C", "4e", 0.2423, 0.0088, 0.523], ["C", "4e", 0.4089, 0.6193, 0.3173], ["H", "4e", 0.0839, 0.1633, 0.3702], ["H", "4e", 0.1326, 0.1515, 0.607], ["H", "4e", 0.1915, 0.5289, 0.8805], ["H", "4e", 0.4414, 0.037, 0.6111], ["Br", "4e", 0.2389, 0.0879, 0.0587], ["Br", "4e", 0.3727, 0.7228, 0.4713]], "relaxed_in": "r²SCAN+rVV10", "starting_structure": "a measured one from the Crystallography Open Database"}, "ground_state": {"method": "r²SCAN+rVV10", "program": "dft", "energy_above_hull_meV_per_atom": 183, "band_gap_eV": 3.45, "magnetic_order": "none"}, "notes_on_the_results": {"notes": ["With 2% less and more volume (steps of 0.02 in ln V), and the shape and atoms relaxed, the pressure changes by +0.27 and −0.23 GPa, which is a bulk modulus of 12.6 GPa. Each 1% of volume changes a by 0.31%, b by 0.32% and c by 0.46%, and the angles too.", "The r²SCAN+rVV10 gap changes by −7 meV when squeezed and by +9 meV when stretched, so dE/d ln V is 0.39 eV and dE/dP is −30.7 meV per GPa.", "The least direct gap changes by −3 meV when squeezed and by +6 meV when stretched, so its dE/d ln V is 0.23 eV and its dE/dP is −17.9 meV per GPa. The two sides differ, so that slope is rough.", "A slope of under 1 eV in the volume is within the method's error, so even its sign is unsure."]}, "run_times": {"this_property": ["r²SCAN+rVV10 relaxation in a fixed cell, 9 runs (40 atoms, 80 k-points): from 11 s (1 step) to 72 s (6 steps) on 16 vCPUs, summing to 4.5 min.", "r²SCAN+rVV10 single point with band energies, 3 runs (40 atoms, 18 k-points, bands at 28 k-points): 7 to 8 s each on 16 vCPUs (AMD EPYC), summing to 22 s.", "Together these used 77 vCPU-minutes."]}}